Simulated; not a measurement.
{"formula": "Rb3Na2NpO6", "space_group": "C2/m", "property": "Mössbauer parameters", "of": {"nucleus": "237Np"}, "method": {"name": "r²SCAN", "program": "dft", "known_error": "In our tests its isomer shifts missed 6 measured ones by 6 mm/s on average, of a range of 92."}, "notes": ["The parameters are for atoms at rest. They are calculated with harder PAW data than usual. Velocities are for the γ ray of 59.54 keV. The coupling is eQVzz, for the ground level's tabulated quadrupole moment Q of +3886 mb (Stone, IAEA, INDC(NDS)-0833, 2021).", "The isomer shift is against NpAl₂, from the density at the nucleus by a straight line that is fitted to the measured shifts of 6 sites. So few sites, of which only one is in a metal, make the known error itself unsure. The one of Np(VI) was missed by 16 mm/s when it was left out of the fit. We haven't compared this nucleus's calculated couplings with measured ones.", "Spin–orbit coupling is left out, which can move the gradients at and beside Np. In our tests it moved some heavy elements' by next to nothing, and Bi's in Bi₂Se₃ by over half.", "The remaining notes are on the crystal's structure and ground state.", "Where empty 5f levels set the gap, that in r²SCAN can be far narrower than a hybrid functional's, and we haven't tested it against measurement.", "With spin–orbit coupling a gap in r²SCAN is usually too narrow, so it needn't be nearer the real one than the gap without."], "values": {"sites": {"Np": {"isomer_shift_mm_per_s": -81, "quadrupole_coupling_mm_per_s": 5.72, "Vzz_1e21_V_per_m2": 2.92, "asymmetry": 0.35, "Vzz_axis": "at 52° to its shortest bond (to O)"}}}, "structure": {"cell": {"a": 6.069, "b": 10.518, "c": 6.609, "beta": 106.95}, "sites": [["Rb", "2a", 0, 0, 0], ["Rb", "4g", 0, 0.3205, 0], ["Na", "4h", 0, 0.1665, 0.5], ["Np", "2d", 0, 0.5, 0.5], ["O", "4i", 0.2909, 0, 0.6916], ["O", "8j", 0.1995, 0.3625, 0.68]], "relaxed_in": "r²SCAN", "starting_structure": "a calculated one from the Alexandria database"}, "ground_state": {"method": "r²SCAN", "program": "dft", "energy_above_hull_meV_per_atom": 30, "magnetic_order": "none"}, "run_times": {"this_property": ["r²SCAN single point with electric field gradients (12 atoms, 192 k-points, 800 eV cutoff): 38 s on 4 vCPUs (Intel Xeon)."]}}